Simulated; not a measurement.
{"formula": "Na2MgGeO4", "space_group": "Pc", "property": "second-order optical susceptibility", "method": {"name": "r²SCAN perturbation theory to third order, for the electrons at low frequency with the ions held", "program": "The DFT code, with our own scripts for the figures over directions", "known_error": "In our tests on 17 crystals with gaps over 1.5 eV in r²SCAN, a main entry was typically 15% from the one measured with infrared light and at worst 3 times it, in NaNO₂, and small entries were far rougher."}, "notes": ["The response has local fields but no excitons, and keeps r²SCAN's own gap, which is about 4.1 eV on its k-mesh, though a mesh can miss the band edges.", "d is half of χ⁽²⁾, in Voigt's notation with x along a, y along b and z normal to both. Symmetry, and Kleinman's at low frequency, gives the entries that aren't listed, and all change sign in the inverted crystal.", "A powder's d is Kurtz and Perry's root mean square over orientations, which ignores phase matching. The largest d is a size, without its sign.", "Miller's ratio is the powder's d over the cube of the mean linear susceptibility.", "The remaining notes are on the crystal's structure and ground state.", "The gap in r²SCAN is typically 20 to 30% too narrow, by our tests."], "structure": {"cell": {"a": 5.33, "b": 5.625, "c": 8.89, "beta": 126.78}, "sites": [["Na", "2a", 0, 0.1731, 0], ["Na", "2a", 0.2534, 0.3204, 0.7554], ["Mg", "2a", 0.7367, 0.3165, 0.2499], ["Ge", "2a", 0.4853, 0.1833, 0.5027], ["O", "2a", 0.1305, 0.2072, 0.4749], ["O", "2a", 0.4243, 0.2938, 0.2982], ["O", "2a", 0.5942, 0.1187, 0.031], ["O", "2a", 0.7715, 0.3477, 0.704]], "relaxed_in": "r²SCAN", "starting_structure": "a calculated one from the Materials Cloud three-dimensional crystals database, as copied in the data set Massive Atomic Diversity"}, "values": {"powder_d_pm_per_V": 0.28, "largest_d_with_pump_and_harmonic_polarised_alike_pm_per_V": 0.48, "light_polarised_for_that_d": "at θ = 69° from z and φ = 180° from x", "d_pm_per_V": {"d11": 0.33, "d32": 0.31, "d31": -0.27, "d13": -0.1, "d33": -0.09, "d12": 0.0}, "refractive_indices_for_light_polarised": {"at θ = 1° from z and φ = 0° from x": 1.602, "along a": 1.613, "along b": 1.615}, "miller_ratio_pm_per_V": 0.07}, "ground_state": {"method": "r²SCAN", "program": "dft", "energy_above_hull_meV_per_atom": 0, "magnetic_order": "none"}, "run_times": {"this_property": ["r²SCAN DFPT Raman tensors and χ⁽²⁾ with their ground state (16 atoms, 18 k-points, 75-point k-mesh for the density and further k-points of its own for the field's response): 81 s on 16 vCPUs (AMD EPYC)."]}}